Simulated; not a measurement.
{"formula": "Ag2CdSnTe3S", "space_group": "Cm", "property": "Seebeck coefficient against doping and temperature", "of": {"carriers": "electrons"}, "method": {"name": "Boltzmann equation at a constant relaxation time, on HSE06's bands with spin–orbit coupling, as our own script fitted them to its levels and r²SCAN's", "program": "The DFT code and BoltzTraP2 26.3.1", "known_error": "In our tests on 16 doped crystals with gaps under 1 eV in r²SCAN, it missed 66 measured coefficients by 20 μV/K in the median, and nine in ten by under 70."}, "notes": ["BoltzTraP2 interpolated the bands from 332 k-points that symmetry leaves distinct, and misses further points near the edges by about 3 meV.", "The undoped values hang on the gap, and the coefficient above all on the assumption that electrons and holes have the same relaxation time. At 300 and 600 K they hold only for a perfect crystal, since a real one's defects can outnumber so few carriers. At 300 K the coefficient can be tens of μV/K off, since the sums count no state over 18 kT from the Fermi level.", "Each mass is that of one parabolic band with as many electrons and the same conductivity or Seebeck coefficient. Those are of the electrons alone, and count the undoped crystal's own among them.", "The values without an axis are for grains of all orientations side by side. In so low a symmetry the axes are the conductivity's principal ones, which are found anew at each doping and temperature.", "While one sign of carrier conducts, the coefficient depends on how the relaxation time changes with energy, and not on its length. The second set of values has scattering in proportion to the density of states, which in doped crystals missed measurements by more, nearly always falling short, and sometimes had the wrong sign.", "Doping only moves the Fermi level in the static crystal's bands, which is crude at 10²¹ per cm³. Phonon drag and polarons are left out, and whether the crystal can be so doped or so heated isn't calculated.", "The remaining notes are on the crystal's structure and ground state.", "The ground state's two gaps alone don't show whether spin–orbit coupling has inverted the bands.", "r²SCAN+rVV10 puts Cu's and Ag's filled d levels too high, so such a compound's gap is typically 0.6 to 1.1 eV too narrow, and can close."], "caution": "Some of these results are doubtful; see the notes after them.", "values": {"net_doping_per_cm3": [1e+18, 1e+19, 1e+20, 1e+21], "seebeck_coefficient_microvolt_per_K": {"300 K": [-213, -75, -44, null], "600 K": [-314, -152, -87, null], "900 K": [-311, -227, -128, null]}, "seebeck_coefficient_with_scattering_by_density_of_states_microvolt_per_K": {"300 K": [-163, -31, 4, null], "600 K": [-241, -69, 17, null], "900 K": [-274, -116, 7, null]}, "seebeck_coefficient_by_axis_microvolt_per_K": {"best conducting": {"300 K": [-205, -73, -46, null], "600 K": [-310, -151, -91, null], "900 K": [-260, -227, -132, null]}, "second": {"300 K": [-217, -76, -43, null], "600 K": [-318, -153, -89, null], "900 K": [-362, -230, -134, null]}, "third": {"300 K": [-218, -74, -42, null], "600 K": [-315, -150, -81, null], "900 K": [-317, -222, -116, null]}}, "conductivity_over_relaxation_time_1e18_per_ohm_m_s": {"300 K": [0.22, 1.9, 11, null], "600 K": [0.19, 1.7, 10, null], "900 K": [0.21, 1.4, 9.1, null]}, "conductivity_over_relaxation_time_by_axis_1e18_per_ohm_m_s": {"best conducting": {"300 K": [0.24, 1.9, 11, null], "600 K": [0.2, 1.7, 11, null], "900 K": [0.23, 1.5, 9.7, null]}, "second": {"300 K": [0.21, 1.9, 11, null], "600 K": [0.19, 1.7, 10, null], "900 K": [0.2, 1.4, 9.4, null]}, "third": {"300 K": [0.21, 1.8, 10, null], "600 K": [0.18, 1.6, 9.3, null], "900 K": [0.2, 1.3, 8.3, null]}}, "undoped_seebeck_coefficient_microvolt_per_K": {"300 K": -469, "600 K": -278, "900 K": -193}, "undoped_seebeck_coefficient_with_scattering_by_density_of_states_microvolt_per_K": {"300 K": -907, "600 K": -481, "900 K": -320}, "undoped_seebeck_coefficient_by_axis_microvolt_per_K": {"best conducting": {"300 K": -113, "600 K": -76, "900 K": -35}, "second": {"300 K": -670, "600 K": -362, "900 K": -258}, "third": {"300 K": -876, "600 K": -493, "900 K": -356}}, "undoped_conductivity_over_relaxation_time_1e18_per_ohm_m_s": {"300 K": 1.4e-05, "600 K": 0.01, "900 K": 0.13}, "undoped_conductivity_over_relaxation_time_by_axis_1e18_per_ohm_m_s": {"best conducting": {"300 K": 1.9e-05, "600 K": 0.013, "900 K": 0.16}, "second": {"300 K": 1.2e-05, "600 K": 0.0093, "900 K": 0.11}, "third": {"300 K": 1.1e-05, "600 K": 0.0085, "900 K": 0.11}}, "undoped_carriers_of_each_sign_per_cm3": {"300 K": 47000000000000.0, "600 K": 4.1e+16, "900 K": 6.3e+17}, "fermi_level_above_the_conduction_band_bottom_eV": {"300 K": [0.01, 0.13, 0.37, null], "600 K": [-0.05, 0.1, 0.35, null], "900 K": [-0.13, 0.05, 0.31, null]}, "conductivity_mass_in_electron_masses": {"300 K": [0.13, 0.15, 0.26, null], "600 K": [0.15, 0.17, 0.28, null], "900 K": [0.18, 0.2, 0.31, null]}, "seebeck_mass_in_electron_masses": {"300 K": [0.11, 0.12, 0.32, null], "600 K": [0.12, 0.14, 0.33, null], "900 K": [0.17, 0.19, 0.35, null]}, "highest_power_factor_over_relaxation_time_1e10_W_per_m_K2_s": {"300 K": 2.7, "600 K": 9.5, "900 K": 18}, "doping_at_that_power_factor_per_cm3": {"300 K": 3e+20, "600 K": 3e+20, "900 K": 3e+20}, "seebeck_coefficient_at_that_power_factor_microvolt_per_K": {"300 K": -36, "600 K": -65, "900 K": -91}, "with_a_coefficient_of_at_least_100_microvolt_per_K": {"highest_power_factor_over_relaxation_time_1e10_W_per_m_K2_s": {"300 K": 1.2, "600 K": 6.1, "900 K": 18}, "doping_at_that_power_factor_per_cm3": {"300 K": 3e+18, "600 K": 5e+19, "900 K": 3e+20}, "seebeck_coefficient_at_that_power_factor_microvolt_per_K": {"300 K": -129, "600 K": -100, "900 K": -100}}, "gap_of_these_bands_eV": 0.57}, "structure": {"cell": {"a": 8.717, "b": 8.92, "c": 7.634, "beta": 124.19}, "sites": [["Ag", "4b", 0, 0.2223, 0], ["Cd", "2a", 0.4851, 0, 0.4593], ["Sn", "2a", 0.0106, 0, 0.4704], ["Te", "2a", 0.6248, 0, 0.2001], ["Te", "4b", 0.1201, 0.2478, 0.7316], ["S", "2a", 0.1262, 0, 0.2415]], "relaxed_in": "r²SCAN+rVV10", "starting_structure": "a calculated one from the Open Quantum Materials Database"}, "ground_state": {"method": "r²SCAN+rVV10", "program": "dft", "energy_above_hull_meV_per_atom": 53, "magnetic_order": "none"}, "notes_on_the_results": {"notes": ["The bands are r²SCAN's, corrected by a fit to HSE06's own levels at 38 k-points. Near the edges the fit misses a point that is left out of it by about 3 meV, on average.", "The bands have a gap of 0.57 eV, against a gap of 0.18 eV in r²SCAN with spin–orbit coupling. HSE06 was made self-consistent on a thin k-mesh, which can widen a narrow gap by about 0.05 eV.", "Within 0.3 eV of their bottom, the conduction bands have minima at Γ (one valley) and at the zone-boundary point k = (1, 0, −0.5) (one valley, 0.25 eV higher). Here k is in the reciprocal axes of the conventional cell. Valleys with a barrier of under 15 meV between them count as one.", "The undoped crystal's own electrons and holes change the coefficient by 10 μV/K or more up to 10¹⁸ per cm³ at 900 K, and the second set's often at heavier doping and lower temperature too. Those values hang on the gap, and on giving electrons and holes the same relaxation time.", "A null Seebeck coefficient at one doping is where the Fermi level would lie over 0.5 eV beyond the gap, which wasn't calculated.", "The highest power factor is sought among the dopings of 10¹⁷ to 10²¹ per cm³ that give the coefficient the carriers' own sign, and leave the Fermi level within 0.5 eV of the gap. At 300 and 600 K it is still rising at one of those limits. At 300, 600 and 900 K its coefficient is under 100 μV/K in size, so the carriers' own conduction of heat would leave a poor thermoelectric."]}, "run_times": {"this_property": ["r²SCAN single point, 2 runs (8 atoms): 11 s (36 k-points) and 27 s (144 k-points) on 4 vCPUs (AMD EPYC).", "r²SCAN single point with band energies (8 atoms, 100 k-points, bands at 146 k-points): 21 s on 16 vCPUs (AMD EPYC).", "r²SCAN single point with band energies, 3 runs (8 atoms, 100 k-points): from 24 s (bands at 13 k-points) to 29 s (bands at 30 k-points) on 4 vCPUs (AMD EPYC), summing to 78 s.", "r²SCAN+SOC single point with band energies, 8 runs (8 atoms, 75 k-points): from 24 s (bands at 8 k-points) to 61 s (bands at 73 k-points) on 16 vCPUs (AMD EPYC), summing to 6.2 min.", "Gaussian-process model of a hybrid's correction to the bands, 3 runs: 2 to 3 s each on 4 vCPUs (AMD EPYC), summing to 7 s.", "HSE06+SOC single point with band energies, 2 runs (8 atoms, 16 k-points, light settings): 3.9 min (bands at 12 k-points) and 4.4 min (bands at 18 k-points) on 16 vCPUs (AMD EPYC).", "BoltzTraP2, band interpolation and Boltzmann transport (8 atoms, 8 bands, 332 irreducible k-points): 17 s on 4 vCPUs (AMD EPYC).", "BoltzTraP2, band interpolation and search for valleys (8 atoms, 8 bands, 332 irreducible k-points): 15 s on 4 vCPUs (AMD EPYC).", "Together these used 4.1 vCPU-hours."]}}